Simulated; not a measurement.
{"material": "Gd on InP(001)", "family": "semiconductors under one contact", "design": {"semiconductor": "InP", "face": "(001)", "contact": "Gd"}, "name": "Gd on InP(001)", "semiconductor": "InP", "semiconductor_face": "(001)", "contact": "Gd", "contact_structure": "hcp", "contact_space_group": "P6_3/mmc", "spin": "none, so any magnetic order is left out", "terminating_element": null, "segregated_element": null, "method": "Periodic cells of alternating semiconductor and contact, each with two interfaces and its own orientation of the contact, which takes the strain. The learned potential PET-MAD chose each cell's endings and arrangement. Our DFT code then relaxed all but the semiconductor's middle in r²SCAN (PAW, 480 eV). A barrier joins r²SCAN's Fermi level to the bulk's HSE06 band edges through the electrostatic potential in that middle, with spin–orbit coupling in the valence edge. It and the interface energy are means of the cell's two interfaces. The interface energy is against the bulk semiconductor and the strained contact, whose strain energy is the learned potential's, at the chemical potentials given, which are in the middle of any range that is left free, and against the pure element for any added atoms. That with no reservoir has each cell at the potentials that favour it least, of those that the two crystals allow. A relaxation has settled once its forces are under 0.12 eV/Å and the next step promises under 0.03 eV, or once they are under 0.35 eV/Å and two steps have gained under 0.03 eV.", "check_against_measurements": {"summary": "The calculated electron barriers were compared with 84 published values, for cleanly laid metals and a few silicides on 16 semiconductors, and their difference between two semiconductors under one contact was 0.42 eV off (root mean square), or 0.38 eV without two partly finished cases. Diamond, SiC, GaN and ZnO were then set aside, as their barriers had been 0.6 to 1.2 eV off in separate checks of changing the contact, and on the other eleven it was 0.30 eV off, against 0.58 eV for predicting none, with barriers that were 0.16 eV too low on average, and nearly 0.4 eV on ZnS, ZnTe and CdTe. The difference between two contacts on one III–V crystal was worse than predicting none, and so was that between two nitrides or other such compounds on Si or Ge. On Ge, counting a later comparison, six of the seven contacts that were calculated under 0.35 eV measure 0.49 to 0.60. The ordered alloys, InAs, GaSb, AlSb, AlP, BP, BAs, BeTe, CdSe, the polar faces of CdS, compound contacts on any of these but Si and Ge, hole barriers, interface energies and the effect of changing the face are unchecked.", "properties": {"electron barrier": {"bar": "missed, with an error in a change of 0.42 eV, against a bar of 0.40 and 1.50 for predicting no change, once two partly finished cases are counted", "least_change_taken_as_resolved": "0.45 eV"}}, "failed": {"a barrier's change between two contacts on one III–V crystal": "an error in a change of 0.22 eV, against a bar of 0.40 and 0.17 for predicting no change", "a barrier's change between two nitrides or other such compounds on Si or Ge": "an error in a change of 0.36 eV, against a bar of 0.40 and 0.26 for predicting no change"}}, "known_limit": "Where our DFT code holds a lanthanide's 4f shell in the core, it uses pslibrary's PAW files with an added f projector. That projector was set by agreement with VASP, so a repeat in VASP isn't wholly independent.", "notes": ["the 4f electrons of Gd are held in the core, as for a trivalent atom", "every interface is clean and at 0 K; the search lets the outer 3 to 4 Å of each crystal mix, which for a reactive metal can take up most or all of the contact, as that may be only 11 Å thick", "the search is short and can miss the lowest arrangement, and the barriers have no image lowering or band bending", "the k-mesh is shifted to leave out the zone's centre, so states at a band's very edge aren't sampled; a negative barrier means that the Fermi level lies in the band, and its size is rough", "VASP supplied the band edges' small steps from the k-mesh to the true extrema, and the spin–orbit shift", "the learned potential was given Y in place of Gd"], "caution": "Some of these results are doubtful; see the notes after them.", "electron_barrier_eV": -0.11, "hole_barrier_eV": 1.44, "hse06_band_gap_eV": 1.34, "interface_energy_J_per_m2": -3.08, "interface_energy_with_no_reservoir_J_per_m2": -2.83, "values_are": "means over the cells", "cells_without_a_result": 0, "barrier_standard_error_eV": 0.1, "barrier_standard_error_is": "from the 0.14 eV by which such a contact's cells usually scatter", "chemical_potentials_against_the_elements_eV": {"In": -0.38, "P": -0.38, "Gd": 0.0}, "cells": [{"contact_face": "(10-10)", "contact_strains_percent": [1.8, -1.3], "area_angstrom2": 104.6, "formula": "Gd48In48P55", "electron_barrier_eV": -0.11, "hole_barrier_eV": 1.45, "interface_energy_J_per_m2": -3.08, "rough_electron_barriers_at_the_semiconductors_upper_and_lower_faces_from_the_field_in_its_middle_eV": [-0.22, 0.0], "depth_of_the_deepest_atom_whose_bonding_differs_from_the_bulks_angstrom": 4.6, "k_mesh": [4, 2, 1], "largest_force_eV_per_angstrom": 0.06, "relaxation_settled": true, "thickest_mixed_layer_angstrom": 8.1, "contact_atoms": 48, "contact_atoms_over_3.6_angstrom_from_the_semiconductors": 5, "structure_from_the_learned_potential": {"lattice_angstrom": [[4.174, 8.349, 0.0], [-8.349, 8.349, 0.0], [-2.466, 2.829, 38.799]], "species": ["Gd", "P", "Gd", "Gd", "Gd", "P", "Gd", "Gd", "P", "P", "P", "P", "Gd", "Gd", "Gd", "Gd", "P", "Gd", "Gd", "In", "Gd", "In", "In", "In", "In", "In", "Gd", "P", "P", "P", "P", "P", "P", "In", "In", "In", "In", "In", "In", "P", "P", "P", "P", "P", "P", "In", "In", "In", "In", "In", "In", "P", "P", "P", "P", "P", "P", "In", "In", "In", "In", "In", "In", "P", "P", "P", "P", "P", "P", "In", "In", "In", "In", "In", "In", "P", "P", "P", "P", "P", "P", "In", "In", "In", "In", "In", "In", "P", "P", "P", "P", "P", "P", "In", "In", "In", "In", "In", "In", "P", "P", "P", "P", "P", "P", "Gd", "Gd", "In", "In", "Gd", "Gd", "In", "P", "In", "Gd", "In", "P", "Gd", "Gd", "Gd", "P", "Gd", "In", "Gd", "Gd", "P", "Gd", "Gd", "Gd", "Gd", "Gd", "P", "P", "Gd", "Gd", "Gd", "Gd", "Gd", "Gd", "Gd", "Gd", "Gd", "Gd", "Gd", "Gd", "Gd", "Gd", "Gd", "Gd", "Gd", "Gd"], "cartesian_positions_angstrom": [[-6.001, 5.658, -17.946], [1.858, 10.146, -16.943], [-4.904, 13.688, -16.814], [0.102, 3.471, -16.562], [-5.728, 6.729, -14.761], [1.951, 4.298, -14.634], [-2.371, 8.414, -14.236], [1.334, 10.365, -14.076], [-3.662, 4.884, -14.099], [-5.046, 9.118, -13.718], [0.367, 7.744, -13.715], [-1.402, 10.362, -12.583], [3.017, 6.762, -13.462], [0.813, 2.07, -13.254], [-0.891, 5.287, -13.533], [-4.269, 11.617, -12.781], [-2.857, 14.059, -12.444], [-0.621, 12.71, -11.52], [-5.555, 7.863, -11.36], [-1.375, 3.306, -11.198], [0.124, 8.279, -11.03], [3.403, 8.862, -11.172], [1.396, 4.99, -11.361], [-2.556, 6.472, -10.74], [-6.257, 10.572, -10.218], [-2.96, 10.386, -10.216], [-4.256, 14.387, -9.904], [2.189, 8.034, -8.984], [-1.986, 8.362, -8.952], [-2.166, 12.591, -8.963], [-6.37, 8.234, -8.834], [2.09, 4.287, -8.766], [-2.195, 4.415, -9.031], [-0.07, 0.114, -7.304], [-0.126, 4.297, -7.465], [0.096, 8.368, -7.4], [-0.049, 12.479, -7.476], [-4.18, 8.205, -7.437], [-4.142, 12.426, -7.236], [-0.022, 2.206, -5.927], [-0.002, 6.308, -5.907], [0.009, 10.444, -5.939], [-4.167, 6.178, -5.921], [-4.167, 10.304, -5.914], [-4.168, 14.627, -5.908], [-6.262, 6.262, -4.428], [-6.262, 10.436, -4.428], [2.087, 6.262, -4.428], [-2.087, 2.087, -4.428], [-2.087, 6.262, -4.428], [-2.087, 10.436, -4.428], [-6.262, 8.349, -2.952], [2.087, 4.174, -2.952], [2.087, 8.349, -2.952], [-2.087, 4.174, -2.952], [-2.087, 8.349, -2.952], [-2.087, 12.524, -2.952], [0.0, 12.524, -1.476], [-4.174, 8.349, -1.476], [-4.174, 12.524, -1.476], [0.0, 0.0, -1.476], [0.0, 4.174, -1.476], [0.0, 8.349, -1.476], [-4.174, 6.262, 0.0], [-4.174, 10.436, 0.0], [-4.174, 14.611, 0.0], [0.0, 2.087, 0.0], [0.0, 6.262, 0.0], [0.0, 10.436, 0.0], [-2.087, 2.087, 1.476], [-2.087, 6.262, 1.476], [-2.087, 10.436, 1.476], [-2.087, 14.611, 1.476], [-6.262, 10.436, 1.476], [2.087, 6.262, 1.476], [-2.087, 4.174, 2.952], [-2.087, 8.349, 2.952], [-2.087, 12.524, 2.952], [-6.262, 8.349, 2.952], [2.087, 4.174, 2.952], [2.087, 8.349, 2.952], [0.0, 0.0, 4.428], [0.0, 4.174, 4.428], [0.0, 8.349, 4.428], [-4.174, 4.174, 4.428], [-4.174, 8.349, 4.428], [-4.174, 12.524, 4.428], [0.017, 2.104, 5.948], [-0.05, 6.257, 6.027], [-0.013, 10.425, 5.944], [-4.376, 6.25, 5.822], [-4.223, 10.442, 5.931], [-3.986, 14.603, 5.865], [-2.053, 14.468, 7.571], [-6.278, 10.576, 7.496], [2.334, 6.383, 7.217], [-2.054, 2.169, 7.409], [-2.462, 6.13, 7.313], [-2.164, 10.36, 7.37], [-6.164, 8.364, 8.783], [2.36, 4.394, 8.915], [-1.899, 12.327, 9.082], [-2.037, 4.226, 9.016], [1.915, 8.369, 8.936], [-2.126, 8.192, 9.023], [-0.024, 6.221, 9.044], [-3.787, 13.126, 10.954], [0.132, -0.346, 10.189], [-4.027, 4.738, 10.775], [-4.313, 8.065, 10.772], [-0.2, 9.912, 9.995], [-5.099, 10.689, 12.306], [-3.395, 14.727, 13.362], [1.193, 4.453, 11.216], [-1.329, 6.574, 12.646], [0.394, 1.656, 12.442], [0.119, 8.889, 12.54], [-0.822, 13.679, 13.733], [2.516, 7.441, 12.446], [-6.054, 8.492, 14.63], [-3.626, 7.832, 13.499], [-2.013, 10.069, 13.829], [-3.927, 12.328, 14.452], [1.666, 11.113, 12.929], [1.192, 4.294, 14.106], [-1.131, 14.363, 16.508], [0.588, 8.355, 15.286], [-2.652, 12.224, 17.342], [3.627, 10.241, 15.761], [-2.89, 7.357, 16.146], [-5.94, 11.29, 17.181], [-1.211, 9.61, 17.219], [-1.747, 4.708, 14.697], [-4.811, 14.912, 15.937], [0.662, 11.895, 16.502], [-0.098, 5.313, 16.841], [-0.387, 10.887, 19.759], [-2.5, 16.309, 18.158], [-0.807, 3.563, 19.503], [-3.461, 9.319, 19.241], [2.328, 5.79, 19.362], [1.926, 8.961, 18.286], [0.061, 14.09, 19.155], [-5.989, 10.829, 20.763], [-0.912, 7.309, 19.195], [-3.164, 12.993, 20.819], [1.708, 11.368, 22.443], [-5.412, 7.582, 22.061], [0.781, 4.854, 22.657], [-1.984, 10.063, 22.478], [-4.254, 14.645, 23.656]]}, "structure_relaxed_in_r2scan": {"lattice_angstrom": [[4.174, 8.349, 0.0], [-8.349, 8.349, 0.0], [-2.472, 2.806, 38.845]], "species": ["Gd", "P", "Gd", "Gd", "Gd", "P", "Gd", "Gd", "P", "P", "P", "P", "Gd", "Gd", "Gd", "Gd", "P", "Gd", "Gd", "In", "Gd", "In", "In", "In", "In", "In", "Gd", "P", "P", "P", "P", "P", "P", "In", "In", "In", "In", "In", "In", "P", "P", "P", "P", "P", "P", "In", "In", "In", "In", "In", "In", "P", "P", "P", "P", "P", "P", "In", "In", "In", "In", "In", "In", "P", "P", "P", "P", "P", "P", "In", "In", "In", "In", "In", "In", "P", "P", "P", "P", "P", "P", "In", "In", "In", "In", "In", "In", "P", "P", "P", "P", "P", "P", "In", "In", "In", "In", "In", "In", "P", "P", "P", "P", "P", "P", "Gd", "Gd", "In", "In", "Gd", "Gd", "In", "P", "In", "Gd", "In", "P", "Gd", "Gd", "Gd", "P", "Gd", "In", "Gd", "Gd", "P", "Gd", "Gd", "Gd", "Gd", "Gd", "P", "P", "Gd", "Gd", "Gd", "Gd", "Gd", "Gd", "Gd", "Gd", "Gd", "Gd", "Gd", "Gd", "Gd", "Gd", "Gd", "Gd", "Gd", "Gd"], "cartesian_positions_angstrom": [[-6.006, 5.672, -17.994], [1.821, 10.136, -16.91], [-4.939, 13.766, -16.879], [0.104, 3.482, -16.61], [-5.76, 6.708, -14.784], [1.96, 4.32, -14.678], [-2.395, 8.373, -14.237], [1.345, 10.391, -14.03], [-3.638, 4.972, -14.111], [-5.089, 9.142, -13.796], [0.37, 7.765, -13.681], [-1.428, 10.39, -12.553], [3.002, 6.726, -13.458], [0.858, 2.144, -13.26], [-0.829, 5.282, -13.54], [-4.238, 11.632, -12.785], [-2.814, 14.098, -12.42], [-0.554, 12.743, -11.509], [-5.477, 7.93, -11.37], [-1.452, 3.25, -11.242], [0.156, 8.384, -11.005], [3.431, 8.854, -11.202], [1.333, 5.094, -11.254], [-2.424, 6.46, -10.711], [-6.371, 10.578, -10.227], [-2.966, 10.339, -10.211], [-4.203, 14.417, -9.873], [2.194, 8.076, -8.958], [-1.973, 8.35, -8.917], [-2.175, 12.546, -8.963], [-6.374, 8.212, -8.818], [2.074, 4.283, -8.75], [-2.178, 4.362, -9.021], [-0.07, 0.111, -7.29], [-0.13, 4.289, -7.447], [0.124, 8.364, -7.382], [-0.049, 12.469, -7.485], [-4.181, 8.188, -7.46], [-4.144, 12.41, -7.24], [-0.017, 2.203, -5.898], [-0.005, 6.3, -5.885], [0.008, 10.445, -5.917], [-4.166, 6.171, -5.913], [-4.171, 10.29, -5.905], [-4.172, 14.614, -5.898], [-6.262, 6.262, -4.428], [-6.262, 10.436, -4.428], [2.087, 6.262, -4.428], [-2.087, 2.087, -4.428], [-2.087, 6.262, -4.428], [-2.087, 10.436, -4.428], [-6.262, 8.349, -2.952], [2.087, 4.174, -2.952], [2.087, 8.349, -2.952], [-2.087, 4.174, -2.952], [-2.087, 8.349, -2.952], [-2.087, 12.524, -2.952], [0.0, 12.524, -1.476], [-4.174, 8.349, -1.476], [-4.174, 12.524, -1.476], [0.0, 0.0, -1.476], [0.0, 4.174, -1.476], [0.0, 8.349, -1.476], [-4.174, 6.262, 0.0], [-4.174, 10.436, 0.0], [-4.174, 14.611, 0.0], [0.0, 2.087, 0.0], [0.0, 6.262, 0.0], [0.0, 10.436, 0.0], [-2.087, 2.087, 1.476], [-2.087, 6.262, 1.476], [-2.087, 10.436, 1.476], [-2.087, 14.611, 1.476], [-6.262, 10.436, 1.476], [2.087, 6.262, 1.476], [-2.087, 4.174, 2.952], [-2.087, 8.349, 2.952], [-2.087, 12.524, 2.952], [-6.262, 8.349, 2.952], [2.087, 4.174, 2.952], [2.087, 8.349, 2.952], [0.0, 0.0, 4.428], [0.0, 4.174, 4.428], [0.0, 8.349, 4.428], [-4.174, 4.174, 4.428], [-4.174, 8.349, 4.428], [-4.174, 12.524, 4.428], [0.022, 2.102, 5.929], [-0.042, 6.255, 5.991], [-0.019, 10.433, 5.913], [-4.353, 6.256, 5.819], [-4.228, 10.443, 5.91], [-4.004, 14.607, 5.866], [-2.05, 14.49, 7.566], [-6.268, 10.587, 7.494], [2.298, 6.371, 7.219], [-2.064, 2.165, 7.382], [-2.404, 6.137, 7.282], [-2.173, 10.371, 7.368], [-6.193, 8.382, 8.785], [2.375, 4.386, 8.924], [-1.834, 12.362, 9.042], [-2.04, 4.206, 8.983], [1.913, 8.382, 8.887], [-2.121, 8.187, 8.971], [-0.028, 6.194, 9.152], [-3.748, 13.149, 10.92], [0.09, -0.338, 10.174], [-3.968, 4.73, 10.766], [-4.287, 8.037, 10.763], [-0.19, 9.921, 9.948], [-5.065, 10.677, 12.258], [-3.423, 14.674, 13.389], [1.214, 4.365, 11.254], [-1.3, 6.51, 12.747], [0.408, 1.621, 12.422], [0.106, 8.858, 12.482], [-0.855, 13.639, 13.755], [2.476, 7.368, 12.469], [-6.044, 8.525, 14.621], [-3.659, 7.738, 13.494], [-2.082, 10.027, 13.739], [-3.962, 12.267, 14.513], [1.694, 11.077, 12.939], [1.23, 4.198, 14.16], [-1.136, 14.341, 16.518], [0.517, 8.416, 15.307], [-2.714, 12.159, 17.385], [3.628, 10.185, 15.811], [-2.865, 7.38, 16.168], [-6.062, 11.17, 17.333], [-1.202, 9.605, 17.298], [-1.714, 4.617, 14.757], [-4.76, 14.928, 16.021], [0.585, 11.864, 16.469], [-0.04, 5.332, 16.848], [-0.336, 10.922, 19.776], [-2.474, 16.215, 18.222], [-0.799, 3.66, 19.583], [-3.456, 9.287, 19.309], [2.297, 5.848, 19.317], [1.974, 9.069, 18.335], [0.07, 14.017, 19.18], [-6.028, 10.826, 20.825], [-0.921, 7.288, 19.186], [-3.212, 13.048, 20.808], [1.711, 11.4, 22.525], [-5.396, 7.642, 22.093], [0.938, 4.914, 22.612], [-1.948, 10.262, 22.502], [-4.235, 14.608, 23.671]]}}, {"contact_face": "(10-10)", "contact_strains_percent": [4.0, -3.5], "area_angstrom2": 104.6, "formula": "Gd46In48P58", "electron_barrier_eV": -0.1, "hole_barrier_eV": 1.44, "interface_energy_J_per_m2": -3.07, "rough_electron_barriers_at_the_semiconductors_upper_and_lower_faces_from_the_field_in_its_middle_eV": [0.05, -0.26], "k_mesh": [4, 2, 1], "largest_force_eV_per_angstrom": 0.139, "relaxation_settled": false, "thickest_mixed_layer_angstrom": 7.7, "contact_atoms": 46, "contact_atoms_over_3.6_angstrom_from_the_semiconductors": 6, "structure_from_the_learned_potential": {"lattice_angstrom": [[4.174, 4.174, 0.0], [-12.523, 12.523, 0.0], [-1.43, 6.274, 38.548]], "species": ["Gd", "Gd", "Gd", "Gd", "P", "P", "P", "P", "P", "P", "Gd", "Gd", "Gd", "Gd", "Gd", "Gd", "P", "Gd", "P", "In", "In", "In", "In", "In", "In", "Gd", "Gd", "P", "P", "P", "P", "P", "P", "In", "In", "In", "In", "In", "In", "P", "P", "P", "P", "P", "P", "In", "In", "In", "In", "In", "In", "P", "P", "P", "P", "P", "P", "In", "In", "In", "In", "In", "In", "P", "P", "P", "P", "P", "P", "In", "In", "In", "In", "In", "In", "P", "P", "P", "P", "P", "P", "In", "In", "In", "In", "In", "In", "P", "P", "P", "P", "P", "P", "In", "In", "In", "In", "In", "In", "P", "P", "P", "P", "P", "P", "In", "In", "In", "Gd", "In", "Gd", "In", "Gd", "In", "P", "Gd", "P", "Gd", "Gd", "P", "Gd", "P", "Gd", "P", "Gd", "P", "Gd", "P", "Gd", "Gd", "Gd", "Gd", "Gd", "Gd", "P", "Gd", "Gd", "Gd", "Gd", "Gd", "Gd", "Gd", "Gd", "Gd", "Gd", "Gd", "Gd", "Gd", "Gd", "Gd", "Gd", "Gd"], "cartesian_positions_angstrom": [[-7.342, 15.567, -16.206], [-4.045, 13.707, -17.478], [-1.056, 9.728, -15.895], [2.049, 5.05, -14.596], [-3.151, 5.518, -13.834], [-6.0, 13.249, -15.597], [-9.636, 12.625, -14.703], [-6.245, 8.449, -15.444], [-2.946, 9.494, -13.594], [-0.012, 2.762, -14.175], [-0.927, 7.567, -13.136], [-7.835, 14.119, -13.356], [-5.05, 7.564, -12.975], [-8.099, 10.232, -13.898], [-4.134, 11.277, -11.554], [-11.204, 13.297, -12.574], [0.963, 5.79, -12.143], [-1.383, 3.921, -12.087], [-5.922, 12.145, -13.404], [2.701, 3.594, -11.926], [-9.787, 10.463, -11.076], [-2.773, 6.596, -10.625], [-5.608, 6.204, -10.208], [-6.796, 9.95, -10.862], [0.463, 2.202, -9.959], [0.27, 6.32, -9.604], [-8.49, 14.539, -9.614], [-1.982, 4.274, -9.102], [-10.548, 12.502, -9.16], [-1.912, 8.318, -8.773], [2.115, 4.179, -8.924], [-6.312, 12.488, -9.327], [-6.412, 8.321, -8.875], [-4.384, 12.463, -7.508], [-8.353, 12.263, -7.504], [0.171, 8.556, -7.286], [-4.196, 8.424, -7.475], [4.171, 4.228, -7.302], [0.026, 4.082, -7.312], [-8.377, 10.328, -5.939], [-8.343, 14.507, -6.02], [-4.159, 6.413, -5.878], [-4.205, 10.462, -5.933], [-0.002, 2.069, -5.844], [0.043, 6.295, -5.958], [-6.262, 6.262, -4.428], [-6.262, 10.436, -4.428], [2.087, 6.262, -4.428], [-2.087, 6.262, -4.428], [-6.262, 14.611, -4.428], [-10.436, 14.611, -4.428], [-6.262, 8.349, -2.952], [-6.262, 12.524, -2.952], [-2.087, 4.174, -2.952], [-2.087, 8.349, -2.952], [-10.436, 12.524, -2.952], [2.087, 4.174, -2.952], [0.0, 8.349, -1.476], [-4.174, 8.349, -1.476], [4.174, 4.174, -1.476], [0.0, 4.174, -1.476], [-4.174, 12.524, -1.476], [-8.349, 12.524, -1.476], [-4.174, 6.262, 0.0], [-4.174, 10.436, 0.0], [0.0, 2.087, 0.0], [0.0, 6.262, 0.0], [-8.349, 10.436, 0.0], [-8.349, 14.611, 0.0], [2.087, 6.262, 1.476], [-2.087, 6.262, 1.476], [-6.262, 14.611, 1.476], [-10.436, 14.611, 1.476], [-2.087, 10.436, 1.476], [-6.262, 10.436, 1.476], [-2.087, 4.174, 2.952], [-2.087, 8.349, 2.952], [-10.436, 12.524, 2.952], [2.087, 4.174, 2.952], [-6.262, 8.349, 2.952], [-6.262, 12.524, 2.952], [4.174, 4.174, 4.428], [0.0, 4.174, 4.428], [-4.174, 12.524, 4.428], [-8.349, 12.524, 4.428], [0.0, 8.349, 4.428], [-4.174, 8.349, 4.428], [0.01, 2.099, 5.896], [-0.098, 6.28, 5.905], [-8.304, 10.408, 5.937], [-8.271, 14.599, 5.906], [-4.183, 6.271, 5.944], [-4.212, 10.43, 5.916], [-6.198, 14.436, 7.436], [-10.384, 14.536, 7.316], [-2.133, 10.48, 7.364], [-6.249, 10.41, 7.477], [2.044, 6.361, 7.235], [-2.133, 6.373, 7.471], [2.118, 4.218, 8.689], [-10.151, 12.457, 8.787], [-2.282, 8.478, 9.016], [-2.067, 4.203, 8.926], [-6.27, 8.263, 9.084], [-6.162, 12.398, 9.143], [0.222, 0.312, 10.017], [-4.29, 4.915, 10.207], [-8.334, 9.69, 10.224], [-3.907, 10.831, 10.761], [0.35, 3.447, 10.618], [1.782, 6.212, 10.622], [-4.259, 7.743, 10.824], [-8.384, 12.695, 10.917], [2.824, 3.483, 12.327], [0.242, 7.613, 12.428], [-1.795, 5.531, 12.436], [-2.656, 11.022, 13.312], [0.86, 1.269, 12.981], [-4.802, 8.948, 13.77], [-6.155, 11.635, 12.525], [-8.356, 9.448, 13.519], [-9.779, 11.81, 13.237], [-0.976, 9.057, 14.47], [-2.981, 6.885, 14.58], [1.772, 6.092, 14.308], [-0.322, 3.891, 14.069], [-7.784, 14.102, 14.078], [-6.042, 11.532, 14.764], [-3.351, 11.132, 16.106], [-6.483, 9.869, 17.041], [-9.831, 12.132, 16.008], [1.232, 2.787, 15.986], [-1.381, 5.267, 16.188], [-3.87, 7.613, 17.149], [3.918, 4.399, 15.438], [-5.928, 13.263, 16.962], [-8.486, 15.025, 17.568], [-4.558, 12.027, 19.548], [-6.856, 14.44, 20.41], [2.692, 5.547, 17.755], [0.392, 7.777, 18.507], [-2.003, 9.938, 19.273], [-8.17, 11.528, 19.362], [-11.051, 13.488, 19.23], [-0.074, 4.288, 19.14], [-2.697, 6.633, 20.235], [-5.462, 8.898, 20.587], [-4.477, 13.82, 22.695], [-6.007, 17.078, 23.084], [2.824, 6.374, 21.391], [0.017, 8.367, 22.176], [-3.008, 10.596, 22.709]]}, "structure_relaxed_in_r2scan": {"lattice_angstrom": [[4.174, 4.174, 0.0], [-12.523, 12.523, 0.0], [-1.614, 6.006, 38.782]], "species": ["Gd", "Gd", "Gd", "Gd", "P", "P", "P", "P", "P", "P", "Gd", "Gd", "Gd", "Gd", "Gd", "Gd", "P", "Gd", "P", "In", "In", "In", "In", "In", "In", "Gd", "Gd", "P", "P", "P", "P", "P", "P", "In", "In", "In", "In", "In", "In", "P", "P", "P", "P", "P", "P", "In", "In", "In", "In", "In", "In", "P", "P", "P", "P", "P", "P", "In", "In", "In", "In", "In", "In", "P", "P", "P", "P", "P", "P", "In", "In", "In", "In", "In", "In", "P", "P", "P", "P", "P", "P", "In", "In", "In", "In", "In", "In", "P", "P", "P", "P", "P", "P", "In", "In", "In", "In", "In", "In", "P", "P", "P", "P", "P", "P", "In", "In", "In", "Gd", "In", "Gd", "In", "Gd", "In", "P", "Gd", "P", "Gd", "Gd", "P", "Gd", "P", "Gd", "P", "Gd", "P", "Gd", "P", "Gd", "Gd", "Gd", "Gd", "Gd", "Gd", "P", "Gd", "Gd", "Gd", "Gd", "Gd", "Gd", "Gd", "Gd", "Gd", "Gd", "Gd", "Gd", "Gd", "Gd", "Gd", "Gd", "Gd"], "cartesian_positions_angstrom": [[-7.516, 15.33, -15.746], [-3.267, 13.507, -17.753], [-1.164, 10.222, -16.009], [1.938, 5.202, -14.717], [-3.128, 5.731, -13.879], [-5.898, 13.633, -17.201], [-9.418, 12.959, -14.961], [-6.13, 8.767, -15.382], [-2.929, 9.816, -13.756], [-0.083, 2.965, -14.358], [-0.941, 7.946, -13.013], [-7.906, 14.02, -12.746], [-4.933, 7.823, -12.99], [-7.969, 10.552, -13.919], [-4.234, 11.666, -11.574], [-11.318, 13.492, -12.935], [0.928, 6.008, -12.206], [-1.347, 4.08, -12.166], [-5.78, 12.629, -13.642], [2.577, 3.798, -11.761], [-9.627, 11.508, -11.146], [-2.856, 6.639, -10.616], [-5.735, 6.199, -10.344], [-6.882, 10.25, -10.696], [0.316, 2.069, -9.941], [0.256, 6.441, -9.606], [-8.4, 14.627, -9.494], [-2.045, 4.401, -9.225], [-10.455, 12.61, -8.85], [-1.96, 8.385, -8.784], [2.275, 4.358, -9.005], [-6.393, 12.478, -9.19], [-6.43, 8.34, -8.939], [-4.366, 12.423, -7.521], [-8.306, 12.26, -7.383], [0.131, 8.545, -7.276], [-4.232, 8.438, -7.512], [4.187, 4.278, -7.196], [0.042, 4.034, -7.509], [-8.367, 10.273, -5.894], [-8.341, 14.535, -5.97], [-4.163, 6.42, -5.885], [-4.203, 10.437, -5.915], [-0.001, 2.162, -5.813], [0.04, 6.238, -5.994], [-6.262, 6.262, -4.428], [-6.262, 10.436, -4.428], [2.087, 6.262, -4.428], [-2.087, 6.262, -4.428], [-6.262, 14.611, -4.428], [-10.436, 14.611, -4.428], [-6.262, 8.349, -2.952], [-6.262, 12.524, -2.952], [-2.087, 4.174, -2.952], [-2.087, 8.349, -2.952], [-10.436, 12.524, -2.952], [2.087, 4.174, -2.952], [0.0, 8.349, -1.476], [-4.174, 8.349, -1.476], [4.174, 4.174, -1.476], [0.0, 4.174, -1.476], [-4.174, 12.524, -1.476], [-8.349, 12.524, -1.476], [-4.174, 6.262, 0.0], [-4.174, 10.436, 0.0], [0.0, 2.087, 0.0], [0.0, 6.262, 0.0], [-8.349, 10.436, 0.0], [-8.349, 14.611, 0.0], [2.087, 6.262, 1.476], [-2.087, 6.262, 1.476], [-6.262, 14.611, 1.476], [-10.436, 14.611, 1.476], [-2.087, 10.436, 1.476], [-6.262, 10.436, 1.476], [-2.087, 4.174, 2.952], [-2.087, 8.349, 2.952], [-10.436, 12.524, 2.952], [2.087, 4.174, 2.952], [-6.262, 8.349, 2.952], [-6.262, 12.524, 2.952], [4.174, 4.174, 4.428], [0.0, 4.174, 4.428], [-4.174, 12.524, 4.428], [-8.349, 12.524, 4.428], [0.0, 8.349, 4.428], [-4.174, 8.349, 4.428], [0.026, 2.098, 5.894], [-0.102, 6.279, 5.887], [-8.3, 10.406, 5.922], [-8.276, 14.599, 5.888], [-4.2, 6.274, 5.924], [-4.216, 10.435, 5.899], [-6.21, 14.425, 7.418], [-10.369, 14.534, 7.342], [-2.146, 10.5, 7.38], [-6.24, 10.406, 7.48], [2.035, 6.359, 7.234], [-2.147, 6.398, 7.466], [2.216, 4.21, 8.693], [-10.071, 12.416, 8.753], [-2.374, 8.489, 8.992], [-2.15, 4.245, 8.896], [-6.294, 8.294, 9.08], [-6.161, 12.405, 9.118], [0.341, 0.402, 9.983], [-4.377, 4.863, 10.192], [-8.352, 9.741, 10.235], [-3.954, 10.819, 10.719], [0.483, 3.4, 10.625], [1.855, 6.255, 10.534], [-4.323, 7.678, 10.838], [-8.364, 12.783, 10.969], [3.025, 3.318, 12.128], [0.206, 7.536, 12.376], [-1.816, 5.45, 12.402], [-2.599, 11.031, 13.285], [0.929, 1.219, 12.992], [-4.732, 8.97, 13.773], [-6.117, 11.61, 12.532], [-8.251, 9.442, 13.491], [-9.689, 11.806, 13.28], [-0.961, 8.992, 14.482], [-2.967, 6.82, 14.589], [1.765, 5.869, 14.124], [-0.372, 3.754, 14.088], [-7.676, 14.13, 14.181], [-5.945, 11.602, 14.756], [-3.277, 11.107, 16.149], [-6.49, 9.99, 17.038], [-9.778, 12.165, 16.064], [1.236, 2.721, 16.05], [-1.252, 5.275, 16.212], [-3.834, 7.549, 17.24], [3.925, 4.316, 15.395], [-5.735, 13.382, 17.039], [-8.425, 15.099, 17.626], [-4.394, 12.008, 19.548], [-6.245, 14.627, 20.479], [2.55, 5.659, 17.539], [0.283, 7.875, 18.454], [-2.053, 9.805, 19.501], [-7.898, 11.916, 19.376], [-11.179, 13.609, 19.435], [-0.176, 4.272, 19.346], [-2.727, 6.411, 20.441], [-5.456, 8.816, 20.602], [-4.332, 13.705, 22.951], [-6.223, 17.178, 23.167], [2.432, 5.827, 21.247], [-0.263, 8.086, 22.21], [-3.251, 10.52, 22.793]]}}], "notes_on_the_results": {"notes": ["in cells 1 and 2 the two interfaces together are rich in the semiconductor's anions, as the search could choose among a face's endings and add atoms; a real contact with fewer to draw on could have another barrier", "the relaxation of cell 2 stopped before it had settled, so those values aren't a fully relaxed interface's", "at electron barriers under 0.09 eV the Fermi level is inside r²SCAN's own conduction band, whose electrons may hold the barrier up", "in all of its cells the two crystals have mixed, so the interface isn't abrupt: the barrier there is that of the mixed layer found, and not of the contact's own crystal and face, and the interface energy includes the heat of that reaction, as far as this thin cell and short search let it go", "the search could add or remove atoms at the chemical potentials given, as if from a reservoir, and the interface energy includes what that gained; had the two crystals been their only source, with pure elements left over, the same cells would give −2.83 J/m², or less if those elements reacted in turn", "in cells 1 and 2 the thin contact has sheared, changed its structure or lost its order, as most atoms in its middle have left its crystal's sites, and the interface energy includes what that gained"]}, "run_times": ["structure search with the learned potential PET-MAD, 2 runs (151 to 152 atoms): 872 to 960 s each on 16 vCPUs (AMD EPYC).", "r²SCAN relaxation in our DFT code, 2 runs (151 to 152 atoms): 1,248 to 4,558 s each on 16 vCPUs (AMD EPYC).", "r²SCAN single point in our DFT code, 2 runs (151 to 152 atoms): 803 to 871 s each on 16 vCPUs (AMD EPYC)."]}